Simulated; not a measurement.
{"formula": "Rb2Cr2O(AsO4)2", "space_group": "Pnma", "property": "Bader charges", "method": {"name": "r²SCAN+U (U = 1 eV on Cr), with Bader's analysis of the density", "program": "our DFT code", "known_error": "In our tests on over 100 crystals, our DFT code's and VASP's mean charges of an element differed by 0.01 e in the median, and by about 0.3 e at most, in perchlorates, where our DFT code's match a calculation with all the electrons."}, "notes": ["Sites are numbered by element in the order of the structure's list, and are given only where an element's atoms differ by 0.05 e or more.", "A Bader charge is not an oxidation state: in a salt it's usually smaller, and in an alloy it also counts how the atoms share the space.", "Our own script averages the atoms' charges, and gives any maximum of the density on a bond between two like atoms of a non-metal or metalloid to those atoms.", "The remaining notes are on the crystal's structure and ground state.", "In our tests on oxides, the gap in r²SCAN with a U missed measured ones by 0.5 eV on average, and was about as often too wide as too narrow.", "r²SCAN+U can choose the wrong magnetic order, or give one to a crystal that really has none."], "caution": "The crystal's structure or ground state is in some doubt; see the notes after the results.", "structure": {"cell": {"a": 8.582, "b": 5.678, "c": 18.519}, "sites": [["Rb", "4c", 0.0358, 0.25, 0.2303], ["Rb", "4c", 0.1024, 0.25, 0.6377], ["Cr", "4a", 0, 0, 0], ["Cr", "4c", 0.2229, 0.25, 0.4416], ["As", "4c", 0.1806, 0.25, 0.8601], ["As", "4c", 0.3241, 0.25, 0.0536], ["O", "4c", 0.0055, 0.25, 0.478], ["O", "4c", 0.0366, 0.25, 0.9267], ["O", "4c", 0.0882, 0.25, 0.7821], ["O", "4c", 0.3122, 0.25, 0.1427], ["O", "4c", 0.4465, 0.25, 0.4335], ["O", "8d", 0.2033, 0.5075, 0.3694], ["O", "8d", 0.2293, 0.0038, 0.0198]], "relaxed_in": "r²SCAN+U (U = 1 eV on Cr)", "starting_structure": "a calculated one from the Materials Project"}, "values": {"mean_charges_e": {"Rb": 0.89, "Cr": 1.91, "As": 2.8, "O": -1.24}, "charges_of_unlike_sites_e": {"Cr1": 1.88, "Cr2": 1.93}, "mean_basin_volumes_Å3": {"Rb": 26.5, "Cr": 7.7, "As": 7.8, "O": 15.4}}, "ground_state": {"method": "r²SCAN+U", "program": "our DFT code", "energy_above_hull_meV_per_atom": 0, "magnetic_order": "ferrimagnetic", "kind_of_order_is_decided_in_this_method": false}, "notes_on_the_results": {"notes": ["The remaining notes are on the crystal's structure and ground state.", "The magnetic order is undecided, since the lowest states are too close to rank with confidence.", "In rougher runs, whose k-points may differ, another magnetic order lies only 1.1 meV per Cr above the one that is given, and has a gap in r²SCAN+U that is about 0.4 eV wider.", "In its magnetic order, a distortion shifts atoms by up to 0.01 Å, which is averaged out in the structure that is given."]}, "run_times": {"this_property": ["Our DFT code, r²SCAN+U single point with Bader charges (60 atoms, 48 k-points, spin-polarised): 12 min on 16 vCPUs (Intel Xeon)."]}}